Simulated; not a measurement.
{"formula": "C8H10N4O2", "space_group": "P2_1/c", "property": "electric field gradients and quadrupole couplings", "method": {"name": "r²SCAN+rVV10", "program": "dft", "known_error": "In our tests on 74 crystals, 83 quadrupole couplings of various elements lay typically 10% from the measured ones, and within 25% four times in five, though small ones can be far off."}, "notes": ["The gradients are for atoms at rest. Vzz is the tensor's principal value of largest size. A coupling is the size of eQVzz/h, for the isotope's tabulated quadrupole moment Q (Stone, IAEA, INDC(NDS)-0833, 2021). A site's number counts its element's sites in the structure's order.", "Our tests had no ²H, and no ¹⁴N in a molecule. Where water or a CH₃, NH₃ or NH₄ group turns, a measured coupling is an average, and can be far smaller.", "The remaining notes are on the crystal's structure and ground state.", "In a crystal of molecules, the gap in r²SCAN+rVV10 was typically 35 to 45% narrower than by G₀W₀ in our tests."], "caution": "Some of these results are doubtful; see the notes after them.", "structure": {"cell": {"a": 8.345, "b": 4.943, "c": 10.39, "beta": 109.51}, "sites": [["C", "4e", 0.0158, 0.1645, 0.3969], ["C", "4e", 0.1188, 0.7013, 0.0552], ["C", "4e", 0.1367, 0.5379, 0.9513], ["C", "4e", 0.2789, 0.5787, 0.8992], ["H", "4e", 0.0244, 0.2933, 0.315], ["H", "4e", 0.2103, 0.6415, 0.6003], ["H", "4e", 0.2799, 0.194, 0.8313], ["H", "4e", 0.423, 0.0932, 0.2999], ["H", "4e", 0.4305, 0.0458, 0.0681], ["O", "4e", 0.495, 0.6849, 0.3729], ["N", "4e", 0.3121, 0.1128, 0.3186], ["N", "4e", 0.3611, 0.6932, 0.4283]], "relaxed_in": "r²SCAN+rVV10", "starting_structure": "a measured one from the Crystallography Open Database"}, "values": {"sites": {"C1": {"Vzz_1e21_V_per_m2": 2.87, "asymmetry": 0.15}, "C2": {"Vzz_1e21_V_per_m2": 3.15, "asymmetry": 0.12}, "C3": {"Vzz_1e21_V_per_m2": 2.33, "asymmetry": 0.69}, "C4": {"Vzz_1e21_V_per_m2": 2.29, "asymmetry": 0.82}, "H1": {"Vzz_1e21_V_per_m2": 2.86, "asymmetry": 0.08, "isotope": "2H", "quadrupole_coupling_size_MHz": 0.198, "highest_NQR_line_MHz": 0.152}, "H2": {"Vzz_1e21_V_per_m2": 2.9, "asymmetry": 0.05, "isotope": "2H", "quadrupole_coupling_size_MHz": 0.2, "highest_NQR_line_MHz": 0.153}, "H3": {"Vzz_1e21_V_per_m2": 3.49, "asymmetry": 0.17, "isotope": "2H", "quadrupole_coupling_size_MHz": 0.241, "highest_NQR_line_MHz": 0.191}, "H4": {"Vzz_1e21_V_per_m2": 3.51, "asymmetry": 0.14, "isotope": "2H", "quadrupole_coupling_size_MHz": 0.242, "highest_NQR_line_MHz": 0.19}, "H5": {"Vzz_1e21_V_per_m2": 2.98, "asymmetry": 0.24, "isotope": "2H", "quadrupole_coupling_size_MHz": 0.206, "highest_NQR_line_MHz": 0.166}, "O": {"Vzz_1e21_V_per_m2": 20.3, "asymmetry": 0.82, "isotope": "17O", "quadrupole_coupling_size_MHz": 12.6, "highest_NQR_line_MHz": 3.42}, "N1": {"Vzz_1e21_V_per_m2": -7.55, "asymmetry": 0.32, "Vzz_axis": "at 78° to the line to its nearest atom, an H", "isotope": "14N", "quadrupole_coupling_size_MHz": 3.73, "highest_NQR_line_MHz": 3.1}, "N2": {"Vzz_1e21_V_per_m2": 11.2, "asymmetry": 0.3, "Vzz_axis": "towards a neighbouring O", "isotope": "14N", "quadrupole_coupling_size_MHz": 5.53, "highest_NQR_line_MHz": 4.56}}}, "ground_state": {"method": "r²SCAN+rVV10", "program": "dft", "energy_above_hull_meV_per_atom": 283, "magnetic_order": "none"}, "notes_on_the_results": {"notes": ["By Löwdin's projections, N1's p orbital along the axis of Vzz holds 1.68 electrons, and the two across it 1.28 each on average; N2's p orbital along the axis of Vzz holds 0.89 electrons, and the two across it 1.42 each on average. These counts move charge from anions to cations, so they compare only between sites with like neighbours, and to about 0.03 electron. In our tests such counts followed large changes of a gradient, but not always those of about 10%.", "Where the asymmetry is near 1, Vzz's sign and axis say little.", "The remaining notes are on the crystal's structure and ground state.", "Its volume ends 6% smaller than in the measured structure from which it began. The calculation leaves out thermal and zero-point expansion."]}, "run_times": {"this_property": ["r²SCAN+rVV10 single point with electric field gradients (48 atoms, 96 k-points): 12 s on 16 vCPUs (AMD EPYC).", "r²SCAN+rVV10 single point (48 atoms, 96 k-points): 21 s on 16 vCPUs (AMD EPYC).", "Together these used 8.8 vCPU-minutes."]}}